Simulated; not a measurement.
{"formula": "Cu2CoO3", "space_group": "Pmmn", "property": "magnetic ordering temperature, exchange couplings and magnons", "method": {"name": "r²SCAN linear response, with a classical Monte Carlo", "program": "The DFT code and UppASD 6.0.2"}, "notes": ["The spins are turned slightly, with all the electrons free to relax, and the energy is mapped on E = −Σ J e·e over pairs of unit vectors, so a positive J favours parallel spins.", "The response leaves out the U with which the crystal was relaxed.", "The Curie–Weiss temperature is much rougher than an ordering temperature, and can have the wrong sign where couplings compete.", "A coupling's neighbours are the number of such pairs that an atom of its first site has, on average.", "An element's sites are numbered as they come in the structure.", "The remaining notes are on the crystal's structure and ground state.", "r²SCAN binds monovalent Cu in oxides too weakly against divalent Cu and the metal, by about 0.1 eV for each Cu atom in our test against measurement. So it makes Cu₂O unstable against CuO and Cu, though the real one is stable.", "A non-collinear magnetic order, of which none was calculated, may be lower.", "r²SCAN+U can choose the wrong magnetic order, or give one to a crystal that really has none."], "caution": "Some of these results are doubtful; see the notes after them.", "values": {"neel_temperature_K": 174, "mean_field_temperature_K": 371, "curie_weiss_temperature_K": -165, "model_keeps_the_order": true, "magnon_bandwidth_meV": 328, "fastest_magnon_speed_km_per_s": 47, "mean_spins_with_what_they_induce_μB": {"Cu": 0.71, "Co": 2.92}, "chief_couplings": [{"pair": "Cu–Cu", "distance_Å": 2.79, "neighbours": 2, "spins": "half opposed", "J_meV": 3.4}, {"pair": "Cu–Cu", "distance_Å": 3.16, "neighbours": 1, "spins": "opposed", "J_meV": 3.5}, {"pair": "Cu–Cu", "distance_Å": 3.24, "neighbours": 2, "spins": "opposed", "J_meV": -0.08}, {"pair": "Cu–Cu", "distance_Å": 3.94, "neighbours": 2, "spins": "opposed", "J_meV": -39.3}, {"pair": "Cu–Cu", "distance_Å": 7.88, "neighbours": 2, "spins": "parallel", "J_meV": 3.5}, {"pair": "Cu–Cu", "distance_Å": 7.88, "neighbours": 4, "spins": "half opposed", "J_meV": 0.0}, {"pair": "Cu–Co", "distance_Å": 2.98, "neighbours": 2, "spins": "half opposed", "J_meV": 1.4}, {"pair": "Cu–Co", "distance_Å": 3.02, "neighbours": 2, "spins": "half opposed", "J_meV": 0.7}, {"pair": "Cu–Co", "distance_Å": 3.23, "neighbours": 1, "spins": "parallel", "J_meV": 3.8}, {"pair": "Cu–Co", "distance_Å": 4.2, "neighbours": 1, "spins": "opposed", "J_meV": -10.7}, {"pair": "Co–Co", "distance_Å": 3.94, "neighbours": 2, "spins": "opposed", "J_meV": -19.2}]}, "structure": {"origin_choice": 2, "cell": {"a": 3.939, "b": 9.548, "c": 3.236}, "sites": [["Cu", "4e", 0.25, 0.5845, 0.1773], ["Co", "2a", 0.25, 0.25, 0.3353], ["O", "2b", 0.25, 0.75, 0.5088], ["O", "4e", 0.25, 0.0922, 0.8829]], "relaxed_in": "r²SCAN+U (U = 2.3 eV on Co)", "starting_structure": "a measured one from the Crystallography Open Database"}, "ground_state": {"method": "r²SCAN+U", "program": "dft", "energy_above_hull_meV_per_atom": 43, "magnetic_order": "antiferromagnetic"}, "notes_on_the_results": {"notes": ["In this calculation it is an insulator. The moment on O2 (0.10 μB) counts as induced, and not as a spin. Induced moments are by Hirshfeld's partitioning.", "All of one atom's couplings add up to: Cu +103, Co +67.5 meV. In such a sum each counts as positive where it favours this order. The model fades them out between 7 and 14 Å, and each sum is of the faded ones, though the chief couplings are given whole. In the model, parallel spins lie 73 meV per spin above this order, with the structure held.", "In the model this order is stable against every small turn, so no spiral, canting or other order lies lower. But the DFT code, with all the couplings that its k-mesh gives and none faded out, warned that the order is unstable. So it is doubtful that the order holds, though the model keeps it.", "The magnons are from linear spin-wave theory without anisotropy. The long waves' speed in the slowest direction couldn't be settled.", "The response is on a k-mesh of 147 points, with a smearing of 0.05 eV.", "With the same couplings, quantum spins that all had one S would have mean-field and Curie–Weiss temperatures (S + 1)/S times as large as these classical ones. But the model's moments differ in size, and if the real spins do too, no such factor holds.", "On Cu, r²SCAN's magnons are probably too high, as Sr₂CuO₂Cl₂'s are by nearly half.", "The remaining notes are on the crystal's structure and ground state.", "The crystal has moments on Cu, which has no U, and in our tests on such compounds the gap in r²SCAN+U was typically a third of HSE06's."]}, "run_times": {"this_property": ["r²SCAN single point (24 atoms, 72 k-points, spin-polarised, light settings): 25 s on 16 vCPUs (AMD EPYC).", "r²SCAN single point with exchange couplings (24 atoms, 147 k-points, spin-polarised): 10 min on 16 vCPUs (Intel Xeon).", "UppASD, classical Heisenberg Monte Carlo temperature scan with the model's ground state and spin waves (12 spins and 3,492 couplings per cell, supercells of some thousands of spins): 7.2 min on 2 vCPUs (AMD EPYC).", "Together these used 3.1 vCPU-hours."]}}